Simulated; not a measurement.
{"material": "Pb(111) on TiSi₂(111) (C54 structure)", "family": "metal films on silicides and a germanide", "design": {"metal": "Pb(111)", "substrate": "TiSi2(111)"}, "interface": "Pb(111) on TiSi₂(111) (C54 structure)", "metal_structure": "fcc", "model": "A clean film on a clean face, at 0 K. It is strained to a common cell with at least six of its atoms to a layer, and never to a smaller one or a multiple of that, even where the two lattices match, so it usually meets the face at many different sites. The work of adhesion is the work to part them, or twice the metal's surface energy if that is less. The contact angle follows from it by the Young–Dupré equation.", "method": "r²SCAN+rVV10 with PAW at 450 eV, in the DFT code. The learned potential PET-MAD searched for the face's reconstruction and the film's placing, and DFT relaxed the lowest that it found, with the ceramic's lower half held and the film's outer layers rigid. There is no dipole correction. Each material's crystal and surface energy, and an insulator's band edges, were calculated once beforehand, and aren't among this design's timed runs.", "check_against_measurements": {"summary": "No measurement of wetting was found for these crystals, so the values are unchecked. On insulating oxides and halides, the same method's changes were 0.73 J/m² off, against 0.84 for predicting none.", "properties": {}}, "work_of_adhesion_J_per_m2": 0.93, "work_to_part_J_per_m2": 0.95, "work_to_part_before_sides_relax_J_per_m2": 1.18, "work_to_part_by_PET_MAD_J_per_m2": 0.81, "given_back_as_sides_relax_J_per_m2": {"film": 0.21, "ceramic": 0.02}, "contact_angle_degrees": 0, "metal_surface_energy_J_per_m2": 0.47, "ceramic_surface_energy_mean_of_both_faces_J_per_m2": 1.87, "first_layer_above_highest_ceramic_atom_angstrom": 2.27, "first_layer_to_nearest_ceramic_atom": {"Pb–Si": {"least_angstrom": 2.84, "mean_angstrom": 2.94, "film_atoms": 11, "film_atoms_near_the_least": 11, "near_means_within_angstrom": 0.35}, "Pb–Ti": {"least_angstrom": 3.3, "mean_angstrom": 3.74, "film_atoms": 11, "film_atoms_near_the_least": 5, "near_means_within_angstrom": 0.35}}, "in_the_top_angstrom_of_a_cell_of_the_bare_face": "2 Si and 1 Ti", "area_angstrom2": 112.3, "film_principal_strains": [-0.0048, -0.0347], "angle_as_laid_between_film_shortest_in_plane_bond_and_face_shortest_repeat_degrees": 22.4, "k_mesh": [4, 2, 1], "crystals": ["TiSi₂ is indexed in Fddd, with a = 4.771 Å, b = 8.210 Å, c = 8.514 Å, as DFT relaxed it. It started from the Crystallography Open Database's entry 1532210, which PET-MAD relaxed first."], "structure_relaxed_by_PET_MAD": {"cell_angstrom": [[-3.549, 4.73, 0.0], [-16.64, -9.46, 0.0], [0.0, 0.0, 32.613]], "elements": ["Si", "Si", "Si", "Si", "Si", "Si", "Si", "Si", "Si", "Si", "Ti", "Ti", "Ti", "Ti", "Ti", "Ti", "Ti", "Ti", "Ti", "Ti", "Si", "Si", "Si", "Si", "Si", "Si", "Si", "Si", "Si", "Si", "Si", "Si", "Si", "Si", "Si", "Si", "Si", "Si", "Si", "Si", "Ti", "Ti", "Ti", "Ti", "Ti", "Ti", "Ti", "Ti", "Ti", "Ti", "Si", "Si", "Si", "Si", "Si", "Si", "Si", "Si", "Si", "Si", "Si", "Si", "Si", "Si", "Si", "Si", "Si", "Si", "Si", "Si", "Ti", "Ti", "Ti", "Ti", "Ti", "Ti", "Ti", "Ti", "Ti", "Ti", "Si", "Si", "Si", "Si", "Si", "Si", "Si", "Si", "Si", "Si", "Pb", "Pb", "Pb", "Pb", "Pb", "Pb", "Pb", "Pb", "Pb", "Pb", "Pb", "Pb", "Pb", "Pb", "Pb", "Pb", "Pb", "Pb", "Pb", "Pb", "Pb", "Pb", "Pb", "Pb", "Pb", "Pb", "Pb", "Pb", "Pb", "Pb", "Pb", "Pb", "Pb", "Pb", "Pb", "Pb", "Pb", "Pb", "Pb", "Pb", "Pb", "Pb", "Pb", "Pb"], "positions_angstrom": [[-14.365, -2.09, 5.5], [-9.618, -2.09, 5.5], [-4.87, -2.09, 5.5], [-3.672, 2.64, 5.5], [-15.564, -6.82, 5.5], [-13.086, -4.016, 6.138], [-8.339, -4.016, 6.138], [-7.14, 0.714, 6.138], [-2.392, 0.714, 6.138], [-17.834, -4.016, 6.138], [-11.929, -1.746, 6.47], [-7.182, -1.746, 6.47], [-5.983, 2.984, 6.47], [-17.876, -6.477, 6.47], [-13.128, -6.477, 6.47], [-10.757, -4.522, 7.251], [-9.558, 0.208, 7.251], [-4.811, 0.208, 7.251], [-16.703, -9.253, 7.251], [-15.505, -4.522, 7.251], [-14.299, -2.315, 7.841], [-9.552, -2.315, 7.841], [-4.804, -2.315, 7.841], [-3.605, 2.415, 7.841], [-15.498, -7.046, 7.841], [-11.909, -0.378, 8.609], [-7.161, -0.378, 8.609], [-2.414, -0.378, 8.609], [-17.855, -5.108, 8.609], [-13.107, -5.108, 8.609], [-11.986, -2.9, 8.888], [-7.238, -2.9, 8.888], [-6.039, 1.83, 8.888], [-17.932, -7.63, 8.888], [-16.733, -2.9, 8.888], [-10.793, -5.669, 9.843], [-9.595, -0.939, 9.843], [-4.847, -0.939, 9.843], [-3.648, 3.791, 9.843], [-15.541, -5.669, 9.843], [-14.312, -3.48, 10.164], [-9.564, -3.48, 10.164], [-8.366, 1.25, 10.164], [-3.618, 1.25, 10.164], [-15.511, -8.21, 10.164], [-11.947, -1.565, 11.081], [-7.205, -1.568, 11.081], [-6.006, 3.164, 11.086], [-17.897, -6.298, 11.081], [-13.145, -6.302, 11.084], [-11.908, -4.108, 11.401], [-10.709, 0.623, 11.398], [-5.964, 0.62, 11.401], [-1.216, 0.622, 11.401], [-16.663, -4.111, 11.392], [-14.266, -2.145, 12.37], [-9.537, -2.139, 12.378], [-4.789, -2.144, 12.375], [-3.59, 2.588, 12.376], [-15.468, -6.878, 12.372], [-14.374, -4.631, 12.593], [-9.616, -4.636, 12.623], [-8.42, 0.079, 12.624], [-3.675, 0.091, 12.629], [-19.109, -4.647, 12.623], [-11.949, -2.735, 13.411], [-7.229, -2.738, 13.394], [-6.024, 1.988, 13.406], [-17.91, -7.469, 13.403], [-13.129, -7.497, 13.42], [-10.751, -0.511, 13.989], [-6.01, -0.526, 13.997], [-1.262, -0.512, 13.988], [-16.684, -5.268, 14.005], [-11.939, -5.248, 13.945], [-14.344, -3.386, 14.811], [-9.591, -3.363, 14.829], [-8.367, 1.372, 14.787], [-3.634, 1.383, 14.816], [-15.525, -8.092, 14.795], [-13.182, -1.128, 15.059], [-8.453, -1.091, 15.149], [-3.688, -1.091, 15.095], [-19.135, -5.824, 15.086], [-14.285, -5.891, 14.927], [-11.958, -3.157, 15.792], [-7.153, -3.041, 15.764], [-5.976, 1.683, 15.788], [-17.853, -7.787, 15.788], [-16.708, -3.188, 15.831], [-21.367, -6.773, 18.207], [-21.945, -3.391, 18.6], [-18.772, -4.56, 17.853], [-24.232, -9.139, 17.886], [-24.54, -5.481, 17.974], [-26.868, -11.283, 17.778], [-27.156, -7.711, 18.609], [-33.271, -8.704, 18.334], [-29.867, -9.805, 17.909], [-35.993, -10.702, 17.357], [-32.55, -11.883, 18.468], [-22.434, -5.234, 21.356], [-19.297, -6.451, 21.364], [-19.665, -3.051, 21.066], [-25.073, -7.347, 21.188], [-21.989, -8.644, 21.016], [-27.851, -9.552, 21.322], [-28.265, -6.031, 21.296], [-30.489, -11.643, 21.303], [-30.929, -8.206, 20.896], [-33.219, -13.836, 21.179], [-33.652, -10.369, 21.366], [-23.56, -3.536, 24.253], [-20.433, -4.826, 24.253], [-17.307, -6.116, 24.253], [-26.262, -5.686, 24.253], [-23.136, -6.976, 24.253], [-28.965, -7.836, 24.253], [-25.839, -9.126, 24.253], [-31.668, -9.986, 24.253], [-28.542, -11.276, 24.253], [-34.371, -12.136, 24.253], [-31.245, -13.426, 24.253], [-21.193, -6.69, 27.114], [-21.617, -3.249, 27.114], [-18.49, -4.539, 27.114], [-23.896, -8.84, 27.114], [-24.319, -5.4, 27.114], [-26.599, -10.99, 27.114], [-27.022, -7.55, 27.114], [-32.851, -8.41, 27.114], [-29.725, -9.7, 27.114], [-35.554, -10.56, 27.114], [-32.428, -11.85, 27.114]]}, "structure_relaxed_by_DFT": {"cell_angstrom": [[-3.549, 4.73, 0.0], [-16.64, -9.46, 0.0], [0.0, 0.0, 32.613]], "elements": ["Si", "Si", "Si", "Si", "Si", "Si", "Si", "Si", "Si", "Si", "Ti", "Ti", "Ti", "Ti", "Ti", "Ti", "Ti", "Ti", "Ti", "Ti", "Si", "Si", "Si", "Si", "Si", "Si", "Si", "Si", "Si", "Si", "Si", "Si", "Si", "Si", "Si", "Si", "Si", "Si", "Si", "Si", "Ti", "Ti", "Ti", "Ti", "Ti", "Ti", "Ti", "Ti", "Ti", "Ti", "Si", "Si", "Si", "Si", "Si", "Si", "Si", "Si", "Si", "Si", "Si", "Si", "Si", "Si", "Si", "Si", "Si", "Si", "Si", "Si", "Ti", "Ti", "Ti", "Ti", "Ti", "Ti", "Ti", "Ti", "Ti", "Ti", "Si", "Si", "Si", "Si", "Si", "Si", "Si", "Si", "Si", "Si", "Pb", "Pb", "Pb", "Pb", "Pb", "Pb", "Pb", "Pb", "Pb", "Pb", "Pb", "Pb", "Pb", "Pb", "Pb", "Pb", "Pb", "Pb", "Pb", "Pb", "Pb", "Pb", "Pb", "Pb", "Pb", "Pb", "Pb", "Pb", "Pb", "Pb", "Pb", "Pb", "Pb", "Pb", "Pb", "Pb", "Pb", "Pb", "Pb", "Pb", "Pb", "Pb", "Pb", "Pb"], "positions_angstrom": [[-14.365, -2.09, 5.5], [-9.618, -2.09, 5.5], [-4.87, -2.09, 5.5], [-3.672, 2.64, 5.5], [-15.564, -6.82, 5.5], [-13.086, -4.016, 6.138], [-8.339, -4.016, 6.138], [-7.14, 0.714, 6.138], [-2.392, 0.714, 6.138], [-17.834, -4.016, 6.138], [-11.929, -1.746, 6.47], [-7.182, -1.746, 6.47], [-5.983, 2.984, 6.47], [-17.876, -6.477, 6.47], [-13.128, -6.477, 6.47], [-10.757, -4.522, 7.251], [-9.558, 0.208, 7.251], [-4.811, 0.208, 7.251], [-16.703, -9.253, 7.251], [-15.505, -4.522, 7.251], [-14.299, -2.315, 7.841], [-9.552, -2.315, 7.841], [-4.804, -2.315, 7.841], [-3.605, 2.415, 7.841], [-15.498, -7.046, 7.841], [-11.909, -0.378, 8.609], [-7.161, -0.378, 8.609], [-2.414, -0.378, 8.609], [-17.855, -5.108, 8.609], [-13.107, -5.108, 8.609], [-11.986, -2.9, 8.888], [-7.238, -2.9, 8.888], [-6.039, 1.83, 8.888], [-17.932, -7.63, 8.888], [-16.733, -2.9, 8.888], [-10.793, -5.669, 9.843], [-9.595, -0.939, 9.843], [-4.847, -0.939, 9.843], [-3.648, 3.791, 9.843], [-15.541, -5.669, 9.843], [-14.312, -3.48, 10.164], [-9.564, -3.48, 10.164], [-8.366, 1.25, 10.164], [-3.618, 1.25, 10.164], [-15.511, -8.21, 10.164], [-11.968, -1.559, 11.068], [-7.22, -1.562, 11.07], [-6.021, 3.169, 11.073], [-17.916, -6.292, 11.071], [-13.164, -6.293, 11.068], [-11.924, -4.1, 11.402], [-10.724, 0.626, 11.397], [-5.979, 0.629, 11.403], [-1.229, 0.627, 11.401], [-16.674, -4.102, 11.395], [-14.292, -2.137, 12.355], [-9.558, -2.132, 12.359], [-4.8, -2.14, 12.362], [-3.61, 2.598, 12.36], [-15.494, -6.866, 12.36], [-14.367, -4.648, 12.608], [-9.621, -4.643, 12.626], [-8.415, 0.071, 12.631], [-3.68, 0.084, 12.624], [-19.11, -4.649, 12.631], [-11.955, -2.73, 13.43], [-7.239, -2.736, 13.398], [-6.013, 1.99, 13.433], [-17.918, -7.464, 13.416], [-13.157, -7.475, 13.42], [-10.766, -0.516, 13.984], [-6.02, -0.535, 14.0], [-1.275, -0.516, 13.986], [-16.703, -5.264, 14.005], [-11.96, -5.253, 13.969], [-14.345, -3.371, 14.789], [-9.608, -3.361, 14.831], [-8.375, 1.365, 14.801], [-3.656, 1.37, 14.812], [-15.538, -8.084, 14.823], [-13.158, -1.138, 15.054], [-8.44, -1.105, 15.122], [-3.653, -1.122, 15.051], [-19.129, -5.842, 15.064], [-14.32, -5.861, 15.024], [-11.962, -3.165, 15.816], [-7.154, -3.064, 15.756], [-5.979, 1.636, 15.834], [-17.863, -7.802, 15.802], [-16.673, -3.128, 15.806], [-21.459, -6.697, 18.27], [-22.122, -3.432, 18.558], [-18.742, -4.662, 17.831], [-24.292, -9.1, 17.975], [-24.68, -5.427, 17.908], [-26.907, -11.262, 17.772], [-27.239, -7.641, 18.594], [-33.3, -8.816, 18.301], [-29.862, -9.781, 17.906], [-36.04, -10.896, 17.596], [-32.524, -11.94, 18.464], [-22.326, -5.236, 21.34], [-19.184, -6.424, 21.315], [-19.525, -2.982, 20.664], [-24.993, -7.323, 21.043], [-21.89, -8.639, 20.968], [-27.791, -9.557, 21.279], [-28.178, -5.987, 21.312], [-30.394, -11.649, 21.197], [-30.814, -8.163, 20.733], [-33.138, -13.852, 21.21], [-33.526, -10.345, 21.339], [-23.533, -3.544, 24.161], [-20.407, -4.834, 24.161], [-17.281, -6.124, 24.161], [-26.236, -5.694, 24.161], [-23.109, -6.984, 24.161], [-28.938, -7.844, 24.161], [-25.812, -9.134, 24.161], [-31.641, -9.994, 24.161], [-28.515, -11.284, 24.161], [-34.344, -12.144, 24.161], [-31.218, -13.434, 24.161], [-21.166, -6.697, 27.021], [-21.59, -3.257, 27.021], [-18.464, -4.547, 27.021], [-23.869, -8.847, 27.021], [-24.293, -5.407, 27.021], [-26.572, -10.997, 27.021], [-26.995, -7.557, 27.021], [-32.824, -8.417, 27.021], [-29.698, -9.707, 27.021], [-35.527, -10.567, 27.021], [-32.401, -11.857, 27.021]]}, "work_of_adhesion_is_capped": "The calculated work to part is larger than the metal's own work of cohesion, so the work of adhesion is the latter. The work to part is the interface's, and a margin of under about 0.1 J/m² doesn't settle which would break first.", "run_times": ["search of a film's placings with PET-MAD (134 atoms): 103 s on 16 vCPUs (AMD EPYC).", "r²SCAN+rVV10 relaxation of a slab, 5 runs (44 to 134 atoms): 119 to 405 s each on 16 vCPUs (AMD EPYC, Intel Xeon)."]}